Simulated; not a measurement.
{"property": "adsorption energy", "adsorbate": "CO2", "adsorbate_name": "carbon dioxide", "adsorbate_formula": "CO2", "surface": "bare NiSi(010), in the setting Pnma, whose b is the shortest axis", "series": ["Adsorption of oxidants on bare NiSi(010), in the setting Pnma, whose b is the shortest axis, changing the oxidant", "Adsorption of CO2 on bare silicides and aluminides, changing the compound"], "definition": "The energy of the slab with one adsorbate, less those of the relaxed clean slab and the free adsorbate, so that a negative one means binding. It has no zero-point, thermal or spin–orbit term.", "method": "Plane-wave PAW DFT, with a dipole correction and Gaussian smearing of 0.2 eV, extrapolated to none. r²SCAN+rVV10 relaxed the slabs at a cutoff of 570 eV with a shifted 2×2 mesh, and their energies are single points with a shifted 3×3 mesh. rev-vdW-DF2 and vdW-DF2 each relaxed the lowest structure and its references again, with no search of its own (so a looser form may be lower in it) and with the slab scaled to its own lattice, at 510 eV (570 for vdW-DF2). The free adsorbate is in a box, at Γ with 0.01 eV of smearing. The DFT code's cutoffs are the middle of a smooth edge, and its single points have its search for lower electronic states. The slab's runs have no spin.", "slab": "The slab was cut from the bulk crystal, with 5 atomic layers. The lowest 2 are held at the bulk's places. Its cell has 40 Ni and 40 Si, and one adsorbate on one side, which is 0.89 per nm².", "search": "The learned potential PET-MAD with D3 and another learned potential proposed poses from 208 starts and 24 further moves. DFT took a few steps in 10 trials, and went on to relax 3. The search was for the whole molecule, and didn't look for its reactions, whose products may lie much lower. Starts were put in contact, so a barrier may lie between the gas and a structure here.", "known_errors": "This sort of face wasn't checked against measurements. On others r²SCAN+rVV10 mostly bound small adsorbates too strongly, with mean errors of 23% for atoms, radicals and CO on bare metals, 31% for other molecules there and 41% on bare conducting compounds. Against the RPA on its own structures, on Cu, Ru, Mo and TiN, r²SCAN+rVV10 bound molecules more strongly by 0.42 eV on average (44%, in 38 cases), and atoms and radicals by 0.45 eV (12%, in 17). rev-vdW-DF2 did so by 21% and 13%. In 70 random cases, two searches that were at least as thorough as this one differed by over 0.05 eV in five (by up to 1.2 eV, or about 50%), and in a sixth only one of them found a minimum with the molecule whole. So a lower structure is missed in a few per cent or more. In 25 cases, 1.3 to 2 times the area moved the energy by 0.02 eV on average (1%), and 0.19 at most. On ten metallic faces two more held layers moved CO's and O's energies by 0.06 eV on average (2%), and by 0.13 at most.", "notes": ["This five-layer slab takes a (1×2) distortion of up to 0.5 Å, which is calculated and not a measured one, and an adsorbate can change it.", "The energies here count from a higher, metastable form."], "doubts": ["Some of these results are doubtful; see the notes after them."], "adsorption_energy_eV": {"r²SCAN+rVV10": -1.32, "rev-vdW-DF2": -1.07, "vdW-DF2": -0.72}, "agreement": "The 3 functionals agree on the sign. They span 0.60 eV, or 45% of r²SCAN+rVV10's value.", "log10_of_the_desorption_rate_per_s": {"about": "Only an estimate, which takes the binding energy for the barrier. Its prefactor of 1e16 per second is assumed, and could be off by two or three powers of ten. Each 0.1 eV of error in the energy is about another, and r²SCAN+rVV10 mostly binds too strongly, so the true rate is probably higher, and may lie outside the range. A reaction may come first.", "150 °C": {"r²SCAN+rVV10": 0, "range_over_the_functionals": [0, 7]}, "300 °C": {"r²SCAN+rVV10": 4, "range_over_the_functionals": [4, 10]}}, "in_r²SCAN+rVV10": {"geometry": {"about": "A bond here is a distance within 0.4 Å of the sum of two covalent radii, or 0.3 Å with H.", "binding": "1 of its O is bonded to 1 Si of the surface; its C is bonded to 1 Si of the surface.", "bonds_to_the_surface": {"adsorbate O (which had bonds to 1 C) to surface Si": {"ang": [1.68], "bond_index_ICOBI": [0.71]}, "adsorbate C (which had bonds to 2 O) to surface Si": {"ang": [1.97], "bond_index_ICOBI": [0.76]}}, "height_of_its_lowest_O_over_the_outermost_Ni_and_Si_ang": 1.55, "its_most_changed_bonds_free_and_adsorbed_ang": {"C–O": [[1.16, 1.388], [1.16, 1.194]]}, "angles_free_and_adsorbed_deg": {"at its bonded C": [[180.0], [120.5]]}, "largest_move_in_the_slab_but_for_H_ang": {"Si": 0.23}, "shortest_distance_to_its_periodic_images_ang": 8.59}, "parts_of_the_energy_eV": {"straining_the_slab": 0.24, "straining_the_adsorbate": 3.79, "joining_the_two_in_those_shapes": -5.35}, "rVV10's_term_within_the_whole_eV": -0.19, "bader_charges_e": {"net_on_the_adsorbate's_atoms": -1.53, "at_its_closest_bonds_before_and_after": {"adsorbate O (which had bonds to 1 C)": [-1.17, -1.38], "adsorbate C (which had bonds to 2 O)": [2.34, 1.02], "surface Si": [0.27, 1.0]}}, "dipole_of_the_free_adsorbate_debye": 0.0, "work_function_clean_and_covered_eV": [4.81, 5.44], "vibrations": {"about": "Harmonic and unscaled. The slab is fixed but for atoms bonded to the adsorbate (unless 6.5 or more times as heavy as their partner), so some modes are partly the slab's. The zero-point change is with all of it fixed. The adsorbed list has only modes with over 12% of their kinetic energy on the adsorbate. Modes against the surface are rough, and those under 100 cm⁻¹ aren't listed.", "free_per_cm": [2416, 1361, 668, 668], "adsorbed_per_cm": [1759, 870, 853, 564, 541, 419, 361, 298, 237, 200, 159, 125], "change_of_zero_point_energy_on_adsorption_eV": 0.0}, "other_relaxed_structures": [{"binding": "1 of its O is bonded to 1 Si of the surface; its C is bonded to 1 Si of the surface.", "closest_bonds": ["adsorbate O (which had bonds to 1 C) to surface Si, 1.69 Å", "adsorbate C (which had bonds to 2 O) to surface Si, 1.97 Å"], "energy_from_the_same_zero_eV": -1.25}, {"binding": "1 of its O is bonded to 1 Si of the surface; its C is bonded to 1 Ni and 1 Si of the surface; 1 of its O is bonded to 1 Ni of the surface.", "closest_bonds": ["adsorbate O (which had bonds to 1 C) to surface Si, 1.70 Å", "adsorbate C (which had bonds to 2 O) to surface Si, 1.94 Å"], "energy_from_the_same_zero_eV": -1.23}], "structure": {"about": "In Å, from the slab's nearest atom, with z along the outward normal.", "cell_ang": [[10.179, 0.0, 0.0], [0.0, 11.095, 0.0], [0.0, 0.0, 24.0]], "adsorbate": ["O 0.69 -0.64 1.40", "C 1.84 -1.41 1.55", "O 2.41 -1.44 2.60"], "nearest_atoms_of_the_slab": ["Si 0.00 0.00 0.00", "Si 2.28 -2.44 -0.06", "Ni 0.85 -1.52 -1.68", "Ni 0.70 -4.05 -0.15", "Ni 0.75 2.31 -0.24", "Si 1.73 0.70 -1.60", "Ni 3.37 -0.89 -1.55", "Ni -1.74 1.48 -0.15", "Ni 3.25 1.55 -0.17", "Ni -1.67 -0.93 -1.46", "Si 4.96 0.14 -0.16"]}}, "as_the_other_functionals_relaxed_it": {"rev-vdW-DF2": {"lattice_longer_by_percent": 0.9, "bond_from_its_O_to_Si_ang": 1.7, "clean_slab's_largest_move_from_r²SCAN+rVV10's_scaled_one_ang": 0.5}, "vdW-DF2": {"lattice_longer_by_percent": 4.0, "bond_from_its_O_to_Si_ang": 1.71, "clean_slab's_largest_move_from_r²SCAN+rVV10's_scaled_one_ang": 0.5}}, "orbital_levels_from_the_vacuum_eV": {"about": "An empty level within 1.2 eV of the vacuum is left out.", "r²SCAN+rVV10": {"free_adsorbate": {"highest_filled": -9.39}}}, "notes_on_the_results": {"doubts": ["In rev-vdW-DF2 an atom of the slab far from the adsorbate moved by 0.3 Å, so that value may depend on the size of the cell, and compare two forms of the slab."]}, "runs_below": "They are those on the slab with its adsorbate, and any that ran out of memory. The references' had like inputs, and are left out with their warnings. The first steps were stopped after six on purpose, which the DFT code can call a failure.", "run_times": ["relaxations with a learned potential, and not DFT (83 atoms): 14 s on one shared H100.", "search for poses with the learned potential PET-MAD-S 1.6.0 and D3 (83 atoms): 610 s on 16 vCPUs (Intel Xeon).", "r²SCAN+rVV10 first steps from several poses in the DFT code, 3 runs (83 atoms): 292 to 1,097 s each on 8 vCPUs (AMD EPYC, Intel Xeon).", "r²SCAN+rVV10 relaxation, 2 runs (83 atoms): 53 to 112 s each on 8 vCPUs (AMD EPYC).", "r²SCAN+rVV10 forces at displaced structures, for vibrations, in the DFT code (83 atoms): 3,119 s on 8 vCPUs (Intel Xeon).", "r²SCAN+rVV10 single point, 3 runs (83 atoms): 244 to 1,221 s each on 8 vCPUs (AMD EPYC, Intel Xeon).", "rev-vdW-DF2 relaxation (83 atoms): 223 s on 8 vCPUs (Intel Xeon).", "rev-vdW-DF2 single point (83 atoms): 98 s on 8 vCPUs (AMD EPYC).", "vdW-DF2 relaxation (83 atoms): 354 s on 8 vCPUs (Intel Xeon).", "vdW-DF2 single point (83 atoms): 126 s on 8 vCPUs (AMD EPYC)."]}